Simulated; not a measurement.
{"formula": "Rb2Nd2PaSe6", "space_group": "C2/m", "property": "refractive index and optical absorption", "method": {"name": "r²SCAN+rVV10 by independent particles, moved to HSE06's gap, without excitons, local fields, phonons or spin–orbit coupling", "program": "our DFT code", "known_error": "We have no test on magnets or with 4f electrons held in the core, and in our tests on 54 other crystals with direct gaps over 1.2 eV, it missed the refractive index measured below the gap by 3% on average."}, "notes": ["Spin–orbit coupling, which is left out, splits a partly filled f shell, and may change the gap and this spectrum markedly.", "The onsets share the error of HSE06's gap. We have no test on such magnets, and in our tests on four magnetic dioxides of actinides HSE06 missed the measured gap by 0.3 eV on average.", "Coordinates of k are in the reciprocal axes of the conventional cell.", "The remaining notes are on the crystal's structure and ground state.", "Few compounds of Pa have been made, so a missing competing phase is likelier than usual.", "Nd is calculated as trivalent, with its 4f electrons held in the core, so their moment and levels are left out. Its PAW file is pslibrary's, regenerated with an added f projector that was set by agreement with VASP.", "A partly filled 5f shell has several states in r²SCAN, and a calculation can end in one that is up to 0.1 eV per atom above the lowest, with another gap and another ranking of the magnetic orders.", "r²SCAN puts the filled 5f levels of protactinium too high and the empty ones too low, so the real gap may be much wider than r²SCAN's.", "With spin–orbit coupling a gap in r²SCAN+rVV10 is usually too narrow, so it needn't be nearer the real one than the gap without.", "The ground state's values with spin–orbit coupling are our DFT code's without it, plus the changes that VASP finds in r²SCAN, since our DFT code can't add it with our PAW files that hold 4f electrons in the core.", "r²SCAN+rVV10 can choose the wrong magnetic order, or give one to a crystal that really has none."], "caution": "Some of these results are doubtful; see the notes after them.", "structure": {"cell": {"a": 7.408, "b": 12.778, "c": 8.409, "beta": 107.37}, "sites": [["Rb", "4g", 0, 0.1695, 0], ["Nd", "4h", 0, 0.3338, 0.5], ["Pa", "2c", 0, 0, 0.5], ["Se", "4i", 0.2554, 0, 0.3019], ["Se", "8j", 0.2291, 0.1621, 0.6985]], "relaxed_in": "r²SCAN+rVV10", "starting_structure": "a calculated one from the Alexandria database"}, "values": {"refractive_index_at_long_wavelengths": 2.18, "electronic_permittivity": 4.74, "refractive_index_at_589_nm": 2.42, "refractive_index_at_589_nm_by_polarisation": {"perpendicular to the ab plane": 2.15, "along b": 2.55, "along a": 2.55}, "birefringence_at_long_wavelengths": 0.181, "birefringence_at_589_nm": 0.407, "abbe_number": null, "onset_of_direct_absorption_at_1_per_μm_eV": 2.09, "onset_above_band_gap_eV": 0.06, "onset_of_direct_absorption_at_10_per_μm_eV": 4.25, "direct_absorption_at_589_nm_per_μm": 1.3, "efficiency_of_an_ideal_solar_cell_0.5_μm_thick_by_direct_absorption_percent": 15.6}, "ground_state": {"method": "r²SCAN+rVV10", "program": "our DFT code", "energy_above_hull_meV_per_atom": 14, "magnetic_order_without_4f_moments": "ferromagnetic", "kind_of_order_is_decided_in_this_method": false}, "notes_on_the_results": {"notes": ["Every transition is moved up by 1.31 eV, which makes the least direct gap 2.04 eV, as in HSE06. That is also its band gap.", "The transition across r²SCAN+rVV10's least direct gap, at the zone-boundary point k = (0, 1, 0), is weak: its Kane energy 2|p|²/m is 0.04 eV, as a mean over polarisations. The first transition at that point whose mean Kane energy is 1 eV or more lies 2.18 eV higher.", "Some polarisation reaches 1 per μm at 2.06 eV, but from 3.36 to 3.93 eV none does, and only at 4.00 eV do they all. The first polarisation lies at 6° from a and the last along c, 65° apart. In between, the strongest absorption falls back to 0.13 per μm, at 3.46 eV.", "Up to 9 eV, the mean ε₂, smoothed by 0.1 eV, has peaks of 0.82 at 2.2 eV, 7.0 at 4.6 eV and 7.8 at 7.7 eV.", "Light of 589 nm lies above the direct gap, so the index there is the real part of a complex one, which we haven't tested and which can change fast with the wavelength. The mean index doesn't rise from 656 nm to 486, where it is 2.30 and 2.27, so it has no Abbe number.", "Sunlight (AM1.5G) offers 13.8 mA/cm² above the band gap of 2.04 eV, of which a film 500 nm thick on a mirror, with no reflection at its front, absorbs 9.8. With only the radiative loss of a perfect absorber with that gap, a film's efficiency would be 15.6%. That is as uncertain as the absorption near the edge.", "The shift exceeds the gap that it corrects, so the strength of the absorption near the edge is uncertain. Where that absorption is strong, the index is uncertain too, even at long wavelengths. In a magnet one shift for all transitions is crude, and those within an ion's own shell, which colour many such crystals, are missing. With Pa, spin–orbit coupling could lower the edge by anything from almost nothing to about 1.2 eV, and no value from this spectrum is corrected for that. If p, d or f levels of Pa form a band edge, spin–orbit coupling mixes them, which can brighten a weak or forbidden transition, though not one that parity forbids, and can shrink the spread between polarisations. The 4f electrons of Nd are held in the core, so every transition from or to them is missing, and the real crystal can absorb light below these onsets. r²SCAN+rVV10 misplaces the f levels of Pa, so the transitions from or to them are unreliable.", "A weaker band lies below the main absorption, and the onset at 1 per μm may be either's.", "The remaining notes are on the crystal's structure and ground state.", "The ground state's moments on protactinium are the spins alone, without the orbital moments that spin–orbit coupling brings. The real moments on protactinium, and their order, may be quite different, or they may vanish.", "The magnetic order is undecided, since the lowest states are too close to rank with confidence.", "The ground state's band edges weren't searched for again with spin–orbit coupling, so its gap with that may be too wide."]}, "run_times": {"this_property": ["Our DFT code, HSE06 single point with band energies, 2 runs (11 atoms, 3×3×3 k-mesh, bands at 6 k-points, spin-polarised): 7.2 to 9.9 min each on 16 vCPUs (Intel Xeon).", "Our DFT code, PBEsol+U single point, 2 runs (11 atoms, 8 k-points, spin-polarised): 23 s to 4.5 min each on 4 vCPUs (Intel Xeon).", "Our DFT code, PBEsol+U search for the lowest filling of the orbitals (11 atoms, 8 k-points, spin-polarised, light settings): 38 s on 4 vCPUs (Intel Xeon).", "Our DFT code, r²SCAN+rVV10 single point with independent-particle optics, 2 runs (11 atoms, 100 k-points, spin-polarised): 2.0 min (1 k-point for the optics, 41 empty bands) and 7.7 min (88 empty bands, k·p interpolation between the k-points) on 16 vCPUs (Intel Xeon).", "Together these used 7.5 vCPU-hours."]}}